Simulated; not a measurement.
{"guest": "Cu", "face": "Mo(111)", "about": "Cu in place of Mo, from the face inwards. That bears on whether it gathers at the face of a growing film of Mo, or is buried in it. The face was cut from the crystal with a = 3.15 Å.", "method": "Plane-wave PAW DFT in VASP 6.6.1, with its usual datasets at 450 eV. rev-vdW-DF2 made the structures, from the proposals of the learned potential PET-MAD. RPBE, BEEF-vdW and r²SCAN+rVV10 are single points on those, with all lengths scaled to each one's own lattice. The face is an ideal one, in a small cell with no other defect, and energies are electronic unless they say otherwise. The slab is Mo36, 9.7 Å thick with its lowest 9 atoms held, in a cell of 0.52 nm² by 23.5 Å. Its k-mesh is 3×3 for structures and 5×5 for energies, which are extrapolated from a Gaussian smearing of 0.2 eV, and have a dipole correction. The slab's runs have no spin, and each state was tested for a magnet from one start in rev-vdW-DF2. As the clean slab relaxed, an atom moved by 0.34 Å from the ideal cut. Against rev-vdW-DF2's, lengths are +0.9% in RPBE, +0.6% in BEEF-vdW, +0.0% in r²SCAN+rVV10. The guest is counted from solid Cu, and the atom that it replaces from solid Mo.", "search": "One Mo atom was replaced in each of 4 of its planes. At each site, PET-MAD relaxed 32 starts up to 1.5 Å off the site, and DFT the lowest one or two that stayed within 2.4 Å of it and left the other atoms on theirs. Any structure in which whole planes of the film had slid was set aside, even if lower, since these values are for the unfaulted film. The guest may be lower between the atoms, on top of the face, or where a neighbour has filled the site, none of which is sought here, and nor is any barrier.", "known_errors": ["Our check against measurements, mostly quoted ones, had only lone atoms in pure metals, with no halogen and only two on a lattice site. It added the interstitials' zero-point energies. For the deepest H's energy against the enthalpy of solution in the bulk, in 14 cases (H), rev-vdW-DF2 was off by a mean 0.11 eV (24% of their mean size), and by 21% in the changes between them, which met our mark. The first figure is 42% in RPBE, 52% in BEEF-vdW and 23% in r²SCAN+rVV10. For the face's state against the deepest, beside the enthalpy of segregation, in 15 cases (C, S, Si and H), rev-vdW-DF2 was off by a mean 0.29 eV (23% of their mean size), and by 56% in the changes between them, which missed our mark. The first figure is 25% in RPBE, 25% in BEEF-vdW and 30% in r²SCAN+rVV10. Those on a lattice site were off by 0.70 eV (50%) and 0.75 eV (79%), against measurements that we had marked beforehand as weak.", "In random samples, the differences between a case's states and tops moved by a mean 0.01 eV (1% of their mean size) and at most 0.10 eV, in 174 cases, with two more k-points each way in rev-vdW-DF2. Lone atoms' formation energies then moved by a mean 0.01 eV (1% of their mean size) and at most 0.14 eV, in 171 cases. The Bader charges' grid wasn't tested.", "Our DFT code, a second code with its own datasets, differed on the energies between states and tops by a mean 0.02 eV (1% of their mean size) and at most 0.14 eV, in 122 cases, and in r²SCAN+rVV10 by a mean 0.02 eV (1% of their mean size) and at most 0.15 eV, in 122 cases. It didn't repeat the formation energies.", "On lattice sites, a larger slab moved those differences in rev-vdW-DF2 by a mean 0.11 eV (13% of their mean size) and at most 0.53 eV, in 18 cases, and the formation energies by a mean 0.09 eV (5% of their mean size) and at most 0.59 eV, in 20 cases.", "Between the atoms, a larger slab moved those differences in rev-vdW-DF2 by a mean 0.08 eV (4% of their mean size) and at most 0.37 eV, in 9 cases, and the formation energies by a mean 0.05 eV (4% of their mean size) and at most 0.20 eV, in 9 cases.", "With three times the starts, on the same potential, 1 of 119 states and 1 of 15 tops were new or over 0.05 eV lower."], "sites": [{"site_under_the_outermost_atoms_Å": 0.0, "the_guest_lies": "in the site", "formation_energy_eV": {"rev-vdW-DF2": -0.27, "RPBE": -0.25, "BEEF-vdW": -0.3, "r²SCAN+rVV10": -0.16, "range": "0.14 eV, 57% of their mean size", "signs": "agree"}, "energy_over_that_at_5.2_Å_eV": {"rev-vdW-DF2": -1.62, "RPBE": -1.6, "BEEF-vdW": -1.66, "r²SCAN+rVV10": -1.64, "range": "0.06 eV, 4% of their mean size", "signs": "agree"}, "in_rev-vdW-DF2": {"move_off_the_site_Å": 0.03, "height_over_the_clean_face's_outermost_atoms_Å": 0.03, "nearest_neighbours_Å": {"Mo": [2.48, 2.73, 2.73, 2.73, 2.93, 2.93, 2.93]}, "bader_charge_e": -0.33, "largest_move_of_a_film_atom_Å": 0.07, "it_and_its_neighbours_Å": "Cu 0.00 0.00 0.03; Mo 0.00 0.00 -2.45; Mo 1.31 -2.27 -0.73; Mo 1.31 2.27 -0.73; Mo -2.62 0.00 -0.73; Mo 2.51 0.00 -1.49; Mo -1.25 2.17 -1.49; Mo -1.25 -2.17 -1.49"}}, {"site_under_the_outermost_atoms_Å": 0.7, "the_guest_lies": "in the site", "formation_energy_eV": {"rev-vdW-DF2": 0.33, "RPBE": 0.32, "BEEF-vdW": 0.32, "r²SCAN+rVV10": 0.35, "range": "0.03 eV, 9% of their mean size", "signs": "agree"}, "energy_over_that_at_5.2_Å_eV": {"rev-vdW-DF2": -1.02, "RPBE": -1.02, "BEEF-vdW": -1.04, "r²SCAN+rVV10": -1.13, "range": "0.11 eV, 10% of their mean size", "signs": "agree"}, "in_rev-vdW-DF2": {"move_off_the_site_Å": 0.13, "height_over_the_clean_face's_outermost_atoms_Å": -0.86, "nearest_neighbours_Å": {"Mo": [2.6, 2.67, 2.68, 2.68, 2.69, 2.69, 2.69, 2.99, 2.99, 2.99]}, "bader_charge_e": -0.48, "largest_move_of_a_film_atom_Å": 0.1, "it_and_its_neighbours_Å": "Cu 0.00 0.00 -0.86; Mo 0.00 0.00 -3.45; Mo -2.61 0.00 -1.41; Mo 1.31 2.27 -1.41; Mo 1.31 -2.27 -1.41; Mo -1.28 2.22 -0.03; Mo -1.28 -2.22 -0.03; Mo 2.56 0.00 -0.03; Mo -1.26 2.19 -2.46; Mo -1.26 -2.19 -2.46; Mo 2.53 0.00 -2.46"}}, {"site_under_the_outermost_atoms_Å": 2.5, "the_guest_lies": "in the site", "formation_energy_eV": {"rev-vdW-DF2": 1.34, "RPBE": 1.33, "BEEF-vdW": 1.36, "r²SCAN+rVV10": 1.44, "range": "0.11 eV, 8% of their mean size", "signs": "agree"}, "energy_over_that_at_5.2_Å_eV": {"rev-vdW-DF2": -0.01, "RPBE": -0.02, "BEEF-vdW": 0.0, "r²SCAN+rVV10": -0.03, "range": "0.03 eV, of values near zero", "signs": "too near zero to tell"}, "in_rev-vdW-DF2": {"move_off_the_site_Å": 0.08, "height_over_the_clean_face's_outermost_atoms_Å": -2.53, "nearest_neighbours_Å": {"Mo": [2.59, 2.67, 2.71, 2.71, 2.71, 2.78, 2.78, 2.78, 3.06, 3.06, 3.06, 3.08, 3.08, 3.08]}, "bader_charge_e": -0.3, "largest_move_of_a_film_atom_Å": 0.06, "it_and_its_neighbours_Å": "Cu 0.00 0.00 -2.53; Mo 0.00 0.00 0.06; Mo 0.00 0.00 -5.20; Mo -2.58 0.00 -3.37; Mo 1.29 -2.24 -3.37; Mo 1.29 2.24 -3.37; Mo -1.28 -2.21 -1.44; Mo -1.28 2.21 -1.44; Mo 2.56 0.00 -1.44; Mo -1.27 -2.20 -4.24; Mo -1.27 2.20 -4.24; Mo 2.54 0.00 -4.24; Mo -2.52 0.00 -0.77; Mo 1.26 -2.19 -0.77; Mo 1.26 2.19 -0.77"}}, {"site_under_the_outermost_atoms_Å": 5.2, "the_guest_lies": "in the site", "formation_energy_eV": {"rev-vdW-DF2": 1.35, "RPBE": 1.35, "BEEF-vdW": 1.36, "r²SCAN+rVV10": 1.48, "range": "0.13 eV, 9% of their mean size", "signs": "agree"}, "in_rev-vdW-DF2": {"move_off_the_site_Å": 0.01, "height_over_the_clean_face's_outermost_atoms_Å": -5.18, "nearest_neighbours_Å": {"Mo": [2.65, 2.72, 2.74, 2.74, 2.74, 2.74, 2.74, 2.74, 3.11, 3.11, 3.11, 3.17, 3.17, 3.17]}, "bader_charge_e": -0.35, "largest_move_of_a_film_atom_Å": 0.05, "it_and_its_neighbours_Å": "Cu 0.00 0.00 -5.18; Mo 0.00 0.00 -7.84; Mo 0.00 0.00 -2.47; Mo -2.57 0.00 -6.12; Mo -1.29 -2.24 -4.29; Mo -1.29 2.24 -4.29; Mo 1.29 2.23 -6.12; Mo 1.29 -2.23 -6.12; Mo 2.59 0.00 -4.29; Mo -2.54 0.00 -3.39; Mo 1.27 -2.20 -3.39; Mo 1.27 2.20 -3.39; Mo -1.28 2.21 -7.06; Mo -1.28 -2.21 -7.06; Mo 2.55 0.00 -7.06"}}], "doubts": ["Some of these results are doubtful; see the notes after them."], "notes_on_the_results": {"doubts": ["The state at 5.2 Å may be a magnet, as its test with spin gave no usable energy."]}, "run_times": ["rev-vdW-DF2 single points on a crystal at several volumes in VASP, 2 runs (1 atoms): 353 to 406 s each on 16 vCPUs (AMD EPYC).", "RPBE single points on a crystal at several volumes in VASP, 2 runs (1 atoms): 24 to 25 s each on 16 vCPUs (AMD EPYC).", "BEEF-vdW single points on a crystal at several volumes in VASP, 2 runs (1 atoms): 333 to 420 s each on 16 vCPUs (AMD EPYC).", "r²SCAN+rVV10 single points on a crystal at several volumes in VASP, 2 runs (1 atoms): 81 to 94 s each on 16 vCPUs (AMD EPYC).", "a search with the learned potential PET-MAD, 5 runs (36 atoms): 23 to 56 s each on 16 vCPUs (AMD EPYC, Intel Xeon).", "rev-vdW-DF2 relaxation of a slab in VASP, with the learned potential PET-MAD choosing the steps, 6 runs (36 atoms): 422 to 806 s each on 16 vCPUs (AMD EPYC, Intel Xeon).", "rev-vdW-DF2 single point on a slab in VASP, with Bader's charges by critic2, 5 runs (36 atoms): 460 to 885 s each on 16 vCPUs (AMD EPYC, Intel Xeon).", "RPBE, BEEF-vdW and r²SCAN+rVV10 single points on a slab in VASP, 5 runs (36 atoms): 1,402 to 5,664 s each on 16 vCPUs (AMD EPYC, Intel Xeon).", "rev-vdW-DF2 test for spin in VASP, 5 runs (36 atoms): 1,068 to 1,624 s each on 16 vCPUs (AMD EPYC, Intel Xeon)."]}